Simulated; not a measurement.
{"material": "Im-3m Cr(100) on F-43m InSb(100)", "family": "metals on semiconductors and insulators", "design": {"substrate": "InSb", "film": "Cr", "fit": 1}, "method": "One abrupt interface between two stoichiometric slabs in vacuum, at 0 K, with the film strained to the substrate. Indices are on the axes of each space group's standard setting. Each crystal was relaxed beforehand in r²SCAN+rVV10 in VASP. The learned potential PET-MAD ranked its faces and endings, and with D3 chose the arrangement, and but for magnetic metals and some other magnets set the film's thinning and inner displacements and each slab's far face, which DFT holds as they are. r²SCAN+rVV10 in our DFT code (PAW, 480 eV, dipole correction) relaxed up to 6 Å on each side of the interface, and the same atoms of each slab alone, for up to three pairs of endings. The values are those of the pair with the highest work of separation less the cost of its two cuts, which is the potential's less what the bare slabs gain in DFT. Band edges are those of the unstrained bulk crystals in HSE06, plus any spin–orbit shift from r²SCAN in VASP, lined up by the atoms' potentials in each slab's middle, and followed to the interface along any field there.", "check_against_measurements": {"summary": "The barriers were compared with published measurements on 249 pairs, whatever face was measured and with a pair's two barriers related by its measured gap, and were 0.45 eV off for electrons and 0.53 for holes (root mean square), with the largest misses on wide gaps. Their differences between two substrates under one metal beat predicting none, though for electrons only narrowly without the gaps of over 5 eV, but those between two metals on one substrate didn't: they were 0.44 eV off against 0.38, though 70% of those measured at 0.2 eV or more had the right sign. The works were compared with those of 62 pairs, mostly from liquid drops on ceramics or glass and then raised by 28% (the median by which the solid metals' calculated surface energies exceed their liquids' measured surface tensions), and were 0.76 J/m² too high on average, most of all on nitrides, SiC and diamond, and their differences were worse than predicting none (1.04 against 0.54 J/m²). The dipole is unchecked. Where two metals' barriers were calculated to differ by 0.65 eV or more, the measured difference was typically a third of that, so a ranking of metals is the calculation's, and may not hold in real contacts. The 25 electron barriers that were calculated at 0.6 eV or less, with 1.5 eV or more for holes, were 0.5 eV too low on average. About a fifth of the library was added after this comparison: most of its magnets, ordered alloys and semimetals, every crystal of over 24 atoms, and those with Pr, Nd or a noble gas. Eleven electron barriers with those metals, seven of them Cr's, were then 0.77 eV off, or 0.43 without Cr on BN, which was 2.2 eV too low. Three more were stopped unfinished.", "properties": {"electron barrier": {"bar": "missed, with an error in a change of substrate of 0.63 eV, against a bar of 0.40 and 1.31 for predicting no change", "least_change_taken_as_resolved": "0.65 eV"}, "hole barrier": {"bar": "missed, with an error in a change of substrate of 0.80 eV, against a bar of 0.40 and 1.71 for predicting no change", "least_change_taken_as_resolved": "0.8 eV"}}, "failed": {"a barrier's change between two metals on one substrate": "an error of 0.44 eV, against a bar of 0.40 and 0.38 for predicting no change", "work of separation": "an error in a change of 1.04 J/m², against a bar of 0.45 and 0.54 for predicting no change"}}, "known_limit": "Against measurements of liquid metals on crystals with a gap, this method's works of separation did worse than predicting no change. They are those of ideal, clean faces, and can be many times the measured ones, above all on diamond, SiC and nitrides. Our DFT code often warns that a k-mesh, which is shifted off Γ, lacks the crystal's symmetry. For 107 bulk crystals with that warning, the HSE06 gaps were within 0.1 eV of VASP's. Its effect on the slabs is untested.", "warnings": ["r²SCAN makes chromium's moments several times too large, and its real order is a spin-density wave, so these values needn't be real chromium's.", "Chromium's calculated lattice constant is 2.3% over the measured one, so the strains aren't real chromium's.", "Nothing tests how far the two crystals would react in time, or whether this interface could be grown. Other faces, endings or oxygen contents can give very different values."], "caution": "Some of these results are doubtful; see the notes after them.", "substrate": {"formula": "InSb", "space_group": "F-43m", "lattice_lengths_A": [6.528, 6.528, 6.528], "face": "(100)", "cells_in_the_ending": 2, "outer_planes_before_relaxing": "In, Sb₂ at 1.6 Å", "on_the_relaxed_bare_face": "each element's outermost atom lies at a depth of 0.0 Å for In and 0.1 Å for Sb", "hse06_gap_eV": 0.09, "r2scan_rvv10_gap_without_spin_orbit_coupling_eV": 0.09, "spin_orbit_coupling_included": true, "bare_ionisation_energy_eV": 4.36, "bare_electron_affinity_eV": 4.28}, "film": {"formula": "Cr", "space_group": "Im-3m", "lattice_lengths_A": [2.951, 2.951, 2.951], "face": "(100)", "cells_in_the_ending": 1, "outer_planes_before_relaxing": "Cr, Cr at 1.5 Å, Cr at 3.0 Å", "space_group_note": "The group is that without the spins. The cell was relaxed in a magnetic order of lower symmetry.", "note": "The lattice lengths are the unstrained crystal's, and the bare levels the strained film's.", "bare_work_function_eV": 3.82}, "fit": "5 cells of Cr(100) on 2 of InSb(100), with [02-1] along [001], in 42.6 Å² and 68 atoms; the film is strained by −1.1% and −1.1% in the plane and +1.2% along its normal", "values": {"electron_barrier_eV": -0.29, "hole_barrier_eV": 0.38, "work_of_separation_J_per_m2": 1.98, "shortest_distance_across_A": 2.63, "interface_dipole_eV": -0.17}, "standard_errors": {"electron_barrier_eV": 0.29, "hole_barrier_eV": 0.29, "interface_dipole_eV": 0.29}, "definitions": {"electron_barrier_eV": "The substrate's conduction edge less the Fermi level.", "hole_barrier_eV": "The Fermi level less the substrate's valence edge.", "work_of_separation_J_per_m2": "The energy to part the interface into two relaxed slabs, with the film still strained.", "shortest_distance_across_A": "The shortest distance between an atom of the substrate and one of the film.", "interface_dipole_eV": "How far joining raises the film's levels against the substrate's, from where a common vacuum level puts them.", "standard_errors": "Rough allowances for tied endings, a field in a slab, charge in r²SCAN's bands or a semimetal's gap on the k-mesh. They aren't statistical, and leave out the method's own error."}, "search": ["the learned potential PET-MAD, with D3's dispersion, relaxed 32 placings of 2 pairs of endings, and has a work of separation of 2.59 J/m² for this one", "InSb(100) is made neutral by a partly filled outer plane, and ends, before relaxing and in 2 cells of its face, in In, Sb₂ at 1.6 Å", "Cr ends, before relaxing and in one cell of its face, in Cr, Cr at 1.5 Å, Cr at 3.0 Å", "the potential has no spin, and was given V in place of Cr", "in the search, magnetic Cr kept its bulk's structure throughout"], "other_endings": ["in the same DFT with InSb ending in Sb, In₂ at 1.6 Å, which ranks 0.23 J/m² behind: electron barrier 0.13 eV, hole barrier −0.04 eV, dipole −0.46 eV and work of separation 2.04 J/m², with a bare ionisation energy of 4.24 eV for InSb and Cr–Sb nearest across (its joined cell's furthest atom, of Sb, moved 1.10 Å; less sure, for a field in a slab, a negative barrier, states deep in a bare slab's gap and a rearranged bare slab)"], "bonding": "shortest distance across 2.63 Å (Cr–Sb, the film's atom first); contacts within 1.17 times their covalent radii and 0.7 Å of both atoms' shortest: Cr–Sb 18.8 per nm² at 2.63–2.94 Å, Cr–In 16.4 per nm² at 2.74–3.23 Å", "magnetism": ["bulk Cr is antiferromagnetic, with 2.7 µB on Cr, which came lowest from 3 collinear starts in VASP's r²SCAN before it was relaxed, by 293 meV for each magnetic atom; longer and non-collinear orders weren't tried, and the real crystal's may differ", "in our DFT code's spheres, which differ from VASP's, its magnetic atoms nearest the interface have 2.8 to 3.0 µB on Cr, against 3.2 µB on Cr at the bare face; inside the slab they have 2.5 µB on Cr", "Cr's cells are counted as magnetic ones, and its slab's moments needn't cancel", "with spins started as in the bulk, the joined cell has −2.1 µB, and its parts 0.0"], "moments_of_the_structures_atoms_bohr_magnetons": [0.0, 0.0, -0.0, 0.0, 0.0, -0.0, -0.0, -0.0, -0.0, -0.0, -0.0, -0.0, -0.0, -0.0, -0.0, -0.0, -0.0, -0.0, -0.01, -0.01, -0.0, -0.02, -0.02, -0.03, -0.01, -0.1, -0.12, -0.03, -3.26, 2.63, -2.43, 2.46, -2.39, 2.45, -2.44, 2.85, -3.26, 2.63, -2.44, 2.46, -2.43, 2.47, -2.48, 2.84, -3.26, 2.63, -2.44, 2.46, -2.43, 2.45, -2.46, 2.99, -3.27, 2.63, -2.46, 2.46, -2.45, 2.45, -2.49, 2.78, -3.26, 2.63, -2.44, 2.46, -2.43, 2.44, -2.51, 2.87], "structure": {"cell_A": [[4.616, 4.616, 0.0], [-4.616, 4.616, 0.0], [0.0, 0.0, 44.8]], "symbols": "In Sb Sb In In Sb Sb In In Sb Sb In In Sb Sb In In Sb Sb In In Sb Sb In In Sb Sb In Cr Cr Cr Cr Cr Cr Cr Cr Cr Cr Cr Cr Cr Cr Cr Cr Cr Cr Cr Cr Cr Cr Cr Cr Cr Cr Cr Cr Cr Cr Cr Cr Cr Cr Cr Cr Cr Cr Cr Cr", "substrate_atoms": 28, "positions_from_the_learned_potential_A": [[-2.29, 6.9, 6.55], [-0.36, 2.31, 6.52], [0.4, 6.92, 6.52], [-4.61, 4.61, 8.22], [0.0, 4.61, 8.22], [2.31, 4.6, 9.87], [-2.3, 4.63, 9.88], [-2.31, 6.92, 11.49], [-2.31, 2.31, 11.49], [0.0, 2.31, 13.12], [0.0, 6.92, 13.12], [-4.62, 4.62, 14.75], [0.0, 4.62, 14.75], [2.31, 4.62, 16.38], [-2.31, 4.62, 16.38], [2.31, 2.31, 18.02], [-2.31, 2.31, 18.02], [-0.0, 2.31, 19.65], [0.0, 6.92, 19.65], [-4.62, 4.62, 21.28], [0.0, 4.62, 21.28], [2.28, 4.37, 22.91], [-2.2, 5.19, 22.97], [1.87, 3.73, 25.75], [1.91, 7.11, 23.48], [-1.46, 1.98, 26.06], [0.22, 7.75, 25.93], [-0.94, 4.96, 25.74], [-1.63, 2.08, 38.28], [-2.55, 3.92, 36.79], [-1.63, 2.08, 35.29], [-2.55, 3.92, 33.8], [-1.63, 2.08, 32.31], [-2.55, 3.92, 30.81], [-1.63, 2.08, 29.32], [-2.55, 3.92, 27.83], [1.14, 1.16, 38.28], [0.22, 3.0, 36.79], [1.14, 1.16, 35.29], [0.22, 3.0, 33.8], [1.14, 1.16, 32.31], [0.22, 3.0, 30.81], [1.14, 1.16, 29.32], [0.22, 3.0, 27.83], [2.06, 3.92, 38.28], [1.14, 5.77, 36.79], [2.06, 3.92, 35.29], [1.14, 5.77, 33.8], [2.06, 3.92, 32.31], [1.14, 5.77, 30.81], [2.06, 3.92, 29.32], [1.14, 5.77, 27.83], [0.22, 7.62, 38.28], [3.91, 4.85, 36.79], [0.22, 7.62, 35.29], [3.91, 4.85, 33.8], [0.22, 7.62, 32.31], [3.91, 4.85, 30.81], [0.22, 7.62, 29.32], [3.91, 4.85, 27.83], [-0.71, 4.85, 38.28], [-1.63, 6.69, 36.79], [-0.71, 4.85, 35.29], [-1.63, 6.69, 33.8], [-0.71, 4.85, 32.31], [-1.63, 6.69, 30.81], [-0.71, 4.85, 29.32], [-1.63, 6.69, 27.83]], "relaxed_positions_A": [[-2.29, 6.9, 6.55], [-0.36, 2.31, 6.52], [0.4, 6.92, 6.52], [-4.61, 4.61, 8.22], [0.0, 4.61, 8.22], [2.31, 4.6, 9.87], [-2.3, 4.63, 9.88], [-2.31, 6.92, 11.49], [-2.31, 2.31, 11.49], [0.0, 2.31, 13.12], [0.0, 6.92, 13.12], [-4.62, 4.62, 14.75], [0.0, 4.62, 14.75], [2.31, 4.62, 16.38], [-2.31, 4.62, 16.38], [2.31, 2.31, 18.02], [-2.31, 2.31, 18.02], [0.0, 2.31, 19.65], [0.0, 6.92, 19.65], [-4.62, 4.62, 21.28], [0.0, 4.62, 21.28], [2.26, 4.34, 22.95], [-2.23, 5.13, 22.94], [1.83, 3.75, 25.83], [1.97, 7.05, 23.61], [-1.32, 1.97, 26.16], [0.25, 7.75, 25.97], [-1.23, 5.11, 25.8], [-1.59, 2.1, 38.37], [-2.52, 3.94, 36.88], [-1.59, 2.1, 35.39], [-2.52, 3.94, 33.89], [-1.59, 2.1, 32.4], [-2.51, 3.94, 30.93], [-1.6, 2.1, 29.41], [-2.55, 3.95, 27.95], [1.18, 1.17, 38.37], [0.25, 3.02, 36.88], [1.18, 1.17, 35.39], [0.25, 3.02, 33.89], [1.18, 1.17, 32.42], [0.25, 3.02, 30.93], [1.18, 1.18, 29.45], [0.28, 3.03, 27.99], [2.1, 3.94, 38.37], [1.18, 5.79, 36.88], [2.1, 3.94, 35.39], [1.18, 5.79, 33.89], [2.1, 3.94, 32.41], [1.18, 5.79, 30.92], [2.1, 3.95, 29.44], [1.15, 5.79, 27.87], [0.25, 7.64, 38.37], [3.95, 4.87, 36.88], [0.25, 7.64, 35.39], [3.95, 4.87, 33.89], [0.26, 7.64, 32.42], [3.95, 4.87, 30.93], [0.26, 7.63, 29.46], [3.98, 4.82, 27.99], [-0.67, 4.87, 38.37], [-1.59, 6.71, 36.88], [-0.67, 4.87, 35.39], [-1.59, 6.71, 33.89], [-0.67, 4.87, 32.41], [-1.59, 6.71, 30.94], [-0.67, 4.87, 29.43], [-1.6, 6.73, 27.98]], "largest_force_eV_per_A": 0.072}, "notes_on_the_results": {"warnings": ["InSb's bare levels, and so the dipole, are those of its partly filled plane, and may be far from a real surface's. So may the line-up, where the crystals hardly bond.", "r²SCAN inverts InSb's bands, at least with spin–orbit coupling, so its shifts are those of its p and s levels at Γ, which were told apart once beforehand. Its edges are less sure for that.", "The Fermi level has reached r²SCAN's own conduction band, whose carriers hold it back, so the barriers are less sure. The edges are read just behind the relaxed atoms.", "A negative barrier's size isn't reliable, since the edges were corrected after the charge had settled, and the k-mesh misses the band's extremum. It means that there is little or no barrier, and that the other is about the gap.", "The joined cell has rearranged, moving an atom of In in InSb by 2.4 Å, and another search could end elsewhere.", "Alone, the slab of InSb has rearranged, moving an atom of In by 1.4 Å. Its bare levels are that slab's, and the work is measured against it."]}, "run_times": ["structure search with the learned potential PET-MAD and D3 (68 atoms): 173 s on 16 vCPUs (AMD EPYC).", "r²SCAN+rVV10 potentials and edges of a bulk crystal in our DFT code (2 atoms): 5 s on 16 vCPUs (AMD EPYC).", "HSE06 band edges of a bulk crystal in our DFT code (2 atoms): 6 s on 16 vCPUs (AMD EPYC).", "r²SCAN+rVV10 relaxation of a slab in our DFT code, 5 runs (28 to 68 atoms): 50 to 2,151 s each on 16 vCPUs (AMD EPYC, Intel Xeon).", "r²SCAN+rVV10 single point of a slab in our DFT code, 2 runs (68 atoms): 170 to 678 s each on 60 vCPUs (AMD EPYC, Intel Xeon).", "r²SCAN+rVV10 single point of a slab in our DFT code, 3 runs (28 to 40 atoms): 19 to 46 s each on 16 vCPUs (AMD EPYC, Intel Xeon)."]}